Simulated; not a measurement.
{"formula": "C11H11F3O4", "space_group": "C2", "property": "refractive index and optical absorption", "method": {"name": "r²SCAN+rVV10 by independent particles, moved to HSE06's gap, without excitons, local fields, phonons or spin–orbit coupling", "program": "dft", "known_error": "In our tests on three crystals of molecules or rare-gas atoms the refractive index was 6 to 9% too high, partly because their relaxed cells are denser than the measured ones."}, "notes": ["The onsets rest on HSE06's gap, which is too narrow in such crystals, and leave out excitons, which lower a real edge and so take back much of that error, or reverse it. In our two tests, that gap lay 0.3 and 0.4 eV above the measured edge of absorption.", "Coordinates of k are in the reciprocal axes of the conventional cell.", "The remaining notes are on the crystal's structure and ground state.", "In a crystal of molecules, the gap in r²SCAN+rVV10 was typically 35 to 45% narrower than by G₀W₀ in our tests."], "values": {"refractive_index_at_long_wavelengths": 1.66, "electronic_permittivity": 2.77, "refractive_index_at_589_nm": 1.69, "refractive_index_at_589_nm_by_polarisation": {"at 28° from c": 1.66, "along b": 1.67, "at 20° from a": 1.74}, "birefringence_at_long_wavelengths": 0.078, "birefringence_at_589_nm": 0.085, "abbe_number": 34, "onset_of_direct_absorption_at_1_per_μm_eV": 4.97, "onset_above_band_gap_eV": 0.0, "onset_of_direct_absorption_at_10_per_μm_eV": 4.98, "direct_absorption_at_589_nm_per_μm": 0, "efficiency_of_an_ideal_solar_cell_0.5_μm_thick_by_direct_absorption_percent": 0.0}, "structure": {"cell": {"a": 13.151, "b": 4.75, "c": 16.198, "beta": 98.05}, "sites": [["C", "4c", 0.0359, 0, 0.3907], ["C", "4c", 0.054, 0.8067, 0.3305], ["C", "4c", 0.1163, 0.2333, 0.8325], ["C", "4c", 0.1174, 0.1668, 0.4244], ["C", "4c", 0.1409, 0.7443, 0.1471], ["C", "4c", 0.1485, 0.7718, 0.3029], ["C", "4c", 0.1603, 0.5827, 0.2304], ["C", "4c", 0.1999, 0.0117, 0.844], ["C", "4c", 0.207, 0.5814, 0.0928], ["C", "4c", 0.2132, 0.138, 0.3986], ["C", "4c", 0.2292, 0.9419, 0.339], ["H", "4c", 0.0077, 0.5785, 0.1033], ["H", "4c", 0.0391, 0.0194, 0.5897], ["H", "4c", 0.0216, 0.0922, 0.906], ["H", "4c", 0.0614, 0.1769, 0.7779], ["H", "4c", 0.1071, 0.4037, 0.2287], ["H", "4c", 0.1264, 0.3386, 0.007], ["H", "4c", 0.1484, 0.4383, 0.8204], ["H", "4c", 0.1668, 0.8116, 0.8606], ["H", "4c", 0.1704, 0.9583, 0.1562], ["H", "4c", 0.1952, 0.4238, 0.6796], ["H", "4c", 0.2263, 0.7071, 0.0406], ["O", "4c", 0.0369, 0.7683, 0.1131], ["O", "4c", 0.0647, 0.2616, 0.9042], ["O", "4c", 0.1578, 0.3258, 0.0651], ["O", "4c", 0.2369, -0.0199, 0.7648], ["F", "4c", 0.0259, 0.6452, 0.7033], ["F", "4c", 0.1054, 0.3564, 0.4833], ["F", "4c", 0.2103, 0.8062, 0.5678]], "relaxed_in": "r²SCAN+rVV10", "starting_structure": "a measured one from the Crystallography Open Database"}, "ground_state": {"method": "r²SCAN+rVV10", "program": "dft", "energy_above_hull_meV_per_atom": 300, "magnetic_order": "none"}, "notes_on_the_results": {"notes": ["Every transition is moved up by 0.89 eV, which makes the least direct gap 4.97 eV, as in HSE06. That is also its band gap.", "The transition across r²SCAN+rVV10's least direct gap, at the zone-boundary point k = (0.5, 0.5, 0), is allowed: its Kane energy 2|p|²/m is 1.31 eV, as a mean over polarisations. That is summed over the 2 transitions within about 0.03 eV of the lowest.", "Some polarisation reaches 1 per μm at 4.97 eV, and at 5.41 eV all of them do, a spread of 0.43 eV. The first polarisation lies along b and the last perpendicular to the bc plane, 90° apart.", "Up to 12 eV, the mean ε₂, smoothed by 0.1 eV, has peaks of 1.4 at 5.2 eV, 4.0 at 6.0 eV, 2.4 at 6.6 eV and 0.98 at 7.1 eV.", "The remaining notes are on the crystal's structure and ground state.", "Its volume ends 6% smaller than in the measured structure from which it began. The calculation leaves out thermal and zero-point expansion."]}, "run_times": {"this_property": ["HSE06 single point with band energies (58 atoms, 15 k-points, bands at 6 k-points): 2.0 min on 16 vCPUs (Intel Xeon).", "r²SCAN+rVV10 single point with independent-particle optics (58 atoms, 40 k-points, 20-point k-mesh for the optics, 229 bands, k·p interpolation between the k-points): 55 s on 16 vCPUs (Intel Xeon).", "r²SCAN+rVV10 single point with independent-particle optics (58 atoms, 40 k-points, 1 k-point for the optics, 84 empty bands): 28 s on 16 vCPUs (Intel Xeon).", "Together these used 54 vCPU-minutes."]}}